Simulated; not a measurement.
{"formula": "Li2ReO3", "space_group": "R-3c", "property": "magnetic ground state among collinear orders", "method": {"name": "r²SCAN", "program": "dft", "known_error": "On insulators without a U in our tests, it told rightly whether a magnet has a net moment or is an antiferromagnet in 124 of 135, missed measured ordered moments by 0.4 μB on average, and gave an order to 9 of 22 that really have none. Its competing phases and elements may have used any of our builds. Put on one zero, their energies agreed within 0.13 meV per atom in nine of ten, but about one magnetic run in fifty ended in another state."}, "notes": ["The moments are spins alone, and a site's is that within a sphere whose radius is about 0.4 of its atom's shortest bond. That holds only a third to three quarters of a 4d or 5d ion's spin.", "The values with spin–orbit coupling rest on a further run, with no atom moved and the spins started along c. All the others leave it out.", "A measured crystal that otherwise matches it is reported with a distortion to a lower symmetry, which the calculated one lacks.", "A real form can lie above another if it is made at high pressure or temperature. DFT can also misrank two forms, as r²SCAN puts rutile above anatase, and hcp Co above bcc.", "With spin–orbit coupling a gap in r²SCAN is usually too narrow, so it needn't be nearer the real one than the gap without.", "The magnetic orders were compared without spin–orbit coupling, which is strong on Re, and can change which is lowest."], "caution": "Some of these results are doubtful; see the notes after them.", "values": {"magnetic_order": "antiferromagnetic", "kind_of_order_is_decided_in_this_method": true, "net_moment_μB_per_formula_unit": 0.0, "site_moments_μB": {"Re": [1.27, -1.27]}, "with_spin_orbit": {"sizes_of_spin_moments_μB": {"Re": 1.24}}, "without_it_on_the_same_k_points": {"sizes_of_spin_moments_μB": {"Re": 1.27}}, "list_of_orders": [{"order": "the ground state's order (spins opposed in all of the Re–Re pairs at 3.79 Å and none at 4.99 Å)", "energy_meV_per_magnetic_atom": -283}, {"order": "spins opposed in 2/3 of the Re–Re pairs at 3.79 Å and 2/3 at 4.99 Å", "energy_meV_per_magnetic_atom": -200}, {"order": "spins opposed in half of the Re–Re pairs at 3.79 Å and none at 4.99 Å", "energy_meV_per_magnetic_atom": -173}, {"order": "spins opposed in half of the Re–Re pairs at 3.79 Å and 2/3 at 4.99 Å", "energy_meV_per_magnetic_atom": -168}, {"order": "parallel spins", "energy_meV_per_magnetic_atom": 0}]}, "structure": {"cell": {"a": 4.959, "c": 14.816}, "sites": [["Li", "12c", 0, 0, 0.1756], ["Re", "6b", 0, 0, 0], ["O", "18e", 0.3515, 0, 0.25]], "relaxed_in": "r²SCAN", "starting_structure": "a measured one from the Crystallography Open Database"}, "ground_state": {"method": "r²SCAN", "program": "dft", "energy_above_hull_meV_per_atom": 123}, "notes_on_the_results": {"notes": ["By their coarse meshes of k-points, the list's energies can be several meV off.", "The crystal's relaxation began in space group R3c with 12 atoms in the primitive cell, and ended within 0.03 Å of the higher symmetry of space group R-3c.", "Another structure of this formula, one built by analogy with a form of Li₂MnO₃, in space group C2/m, lies 96 meV per atom below the crystal.", "Spins are opposed in all of the Re–Re pairs at 3.78 Å and in none at 4.96 Å. The spins form alternating (001) layers, 2.5 Å apart.", "This is the lowest state found from seven collinear starts. The list's distances and energies, per Re, are from rougher runs with fewer k-points, on the structure relaxed from parallel spins. With the two compared states relaxed and with the full k-points, this state lies 302 meV per Re below parallel spins. The list leaves out further states, from −107 up. In the list, the state at 0 is a metal.", "Without a U, the gap in r²SCAN of a compound with moments on an open d shell can be several times too narrow."]}}